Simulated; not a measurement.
{"fragment": "H", "formula": "H", "covered_by": "H*, 10 in the cell, or 9.9 a nm²", "face": "Rh(111)", "about": "Part of a network of reactions for the thermal atomic layer deposition of Rh on itself. The slab was cut from the crystal at rev-vdW-DF2's lattice (a = 3.811 Å), and is 6.6 Å thick, with its lowest 50% of atoms held. In rev-vdW-DF2's tests of this slab with Cl, CO and an adatom, a finer k-mesh than the energies' moved an energy of adsorption by up to 0.01 eV (0.6%), a wider cell (where the site was the same) by 0.04 eV (2.1%), and more held layers by 0.06 eV (3.0%), where the percentages are of those energies' mean size. The clean slab has no moment in rev-vdW-DF2, but r²SCAN+rVV10 has a magnetic state that is 3 meV an atom lower, which isn't used.", "method": "Plane-wave PAW DFT in our DFT code. rev-vdW-DF2 made the structures and vibrations, from starts that learned potentials proposed, and r²SCAN+rVV10, optB88-vdW and RPBE are single points on those structures. optB88-vdW is close kin to rev-vdW-DF2, so their agreement shows little. RPBE has no dispersion, so it binds large fragments too weakly, to the slab and to each other. A star marks what is adsorbed. Energies are electronic, with no zero-point energy unless they say so. PET-MAD ran with D3 dispersion. The slab is Rh64, with its lowest 32 atoms held, in a cell of 1.01 nm² by 20 Å, with a dipole correction. Its k-mesh is 2×2 shifted for structures and 3×3 shifted for energies, which are extrapolated from a Gaussian smearing of 0.2 eV. Each energy had a search for lower electronic states. rev-vdW-DF2's also tested for a magnet, and the other methods have spin only where it found one. In a bond or a structure the slab's atoms are marked (s) and the layer's (l), and z is from the slab's highest atom under the layer alone. Atoms count as bonded within 1.22 times the sum of their covalent radii plus 0.1 Å, and hollows of different stacking aren't told apart. Wavenumbers are with the slab held still, so by the reduced mass the stretch of a bond to one of its atoms is too low, by up to about half where that atom is much the lighter. The layer is held still too, so the stretch of a heavy atom's bond to one of its light atoms can be several times too low. The layer's copies are spectators, and whatever the equation names is added to them. Every structure has that same count, which stay whole on the slab but are arranged anew, and its energy is taken against the layer alone, as its own search arranged it, which needn't be the lowest way. What is added can squeeze the spectators into the rest of a small cell, which can cost more than on a wide face at this coverage. Only a metal atom that is added, bare or in a complex, may bond to spectators, and not if one of its ligands is their like. Any other bond to one counts as another species, and so as another step. Whether such a layer would form, or last at a process's temperature, isn't tested here.", "the_layer_alone_in_rev-vdW-DF2": {"copies_by_their_bonds": {"H to 3 Rh": 10}}, "known_errors": ["Against 9 binding energies of H, O and small molecules on Ru, Rh and Ir, derived from measurements, the mean absolute error was 0.33 eV (29% of the mean size) in rev-vdW-DF2, 0.49 (43%) in r²SCAN+rVV10, 0.33 (29%) in optB88-vdW and 0.29 (25%) in RPBE. In rev-vdW-DF2, all of them were too strong. RPBE's error is mostly that of NH₃ and two alkanes, which it binds too weakly or not at all. In rev-vdW-DF2, 7 differences between them of over 0.2 eV (0.61 on average) were 25% off, and 100% had the right sign. So rev-vdW-DF2 missed our pass mark (0.2 eV and 25%, with differences under 50% off and 85% right in sign). Trends between faces are barely tested. No measured case had a halogen, a precursor or a large ligand, or was on Mo or a compound.", "That check is of clean faces. Among spectators only two values were checked, water's binding among O on Ru and CO's barrier to burning among O on Rh (with 0.44 of a layer, against the measured 0.5), and the mean absolute error was 0.18 eV (20% of the mean size) in rev-vdW-DF2, 0.33 (37%) in r²SCAN+rVV10, 0.18 (21%) in optB88-vdW and 0.27 (30%) in RPBE. These are too few for a pass.", "A lower arrangement may exist. A fragment that is no step's reactant has seldom had such a start.", "Of 161 random states and tops on covered faces, a search twice as long from another seed found one lower by over 0.1 eV for 29 (18%), by 1.12 eV at most, and only a higher one for 25. It found one for 1 of the 2 that had none.", "In 14 random cases with no spin in the narrower cells, VASP's r²SCAN+rVV10 gave the saddles' heights over their two ends within 0.008 eV of this program's on average (1.0% of their mean size), and 0.04 eV at worst."], "search": "The learned potential PET-MAD relaxed 72 starts, and then 32 changes to the lowest. Some were set aside, as it bonded to a spectator (2 starts). Another learned potential relaxed the lowest again. DFT relaxed 5 of the proposed structures.", "reaction": "0.5 H2(g) → H*", "its_energy_eV": {"covered": {"rev-vdW-DF2": -0.48, "r²SCAN+rVV10": -0.6, "optB88-vdW": -0.41, "RPBE": -0.32, "range": "0.28 eV, 62% of their mean size (0.19 eV without RPBE)", "signs": "agree"}, "clean": {"rev-vdW-DF2": -0.52, "r²SCAN+rVV10": -0.64, "optB88-vdW": -0.46, "RPBE": -0.37}}, "rise_from_the_clean_face_eV": {"rev-vdW-DF2": 0.04, "r²SCAN+rVV10": 0.04, "optB88-vdW": 0.05, "RPBE": 0.05, "range": "0.01 eV, of values near zero (0.01 eV without RPBE)", "signs": "agree"}, "in_rev-vdW-DF2": {"bonded": "H to 3 Rh", "bonded_on_the_clean_face": "H to 3 Rh", "bonds_to_the_slab_Å": {"H1–Rh(s)": [1.83, 1.83, 1.86]}, "bader_charge_e": -0.14, "work_function_eV": {"the_layer_alone": 5.47, "with_it": 5.46}, "wavenumbers_cm-1": "750 812 1147", "to_the_nearest_spectators_Å": ["H1–H(l) 2.67", "H1–H(l) 2.71", "H1–H(l) 2.72"], "structure_Å": "H1 0.00 0.00 0.95; Rh(s) 0.00 -1.57 0.00; Rh(s) -1.34 0.76 -0.04; Rh(s) 1.36 0.79 -0.03; H(l) -1.31 2.32 0.94; H(l) 2.71 0.00 0.96; H(l) 1.37 -2.35 0.96"}, "run_times": ["a search for a fragment's layers with the learned potential PET-MAD (88 atoms): 686 s on 16 vCPUs (AMD EPYC).", "anneals by molecular dynamics, and relaxations with a learned potential, and not DFT (74 atoms): 103 s on one shared H100.", "relaxations with a learned potential, and not DFT, 2 runs (74 to 75 atoms): 1 s each on one shared H100.", "rev-vdW-DF2 relaxation of a slab in our DFT code, 9 runs (74 to 75 atoms): 26 to 106 s each on 16 vCPUs (AMD EPYC, Intel Xeon).", "rev-vdW-DF2 single point on a slab in our DFT code, with a search for lower electronic states, 4 runs (74 to 75 atoms): 51 to 522 s each on 16 vCPUs (AMD EPYC, Intel Xeon).", "a search for a fragment's poses with the learned potential PET-MAD (65 atoms): 43 s on 16 vCPUs (AMD EPYC).", "a search for a fragment's poses among spectators with the learned potential PET-MAD (75 atoms): 199 s on 16 vCPUs (Intel Xeon).", "r²SCAN+rVV10 single point on a slab in our DFT code, with a search for lower electronic states, 2 runs (74 to 75 atoms): 123 to 376 s each on 16 vCPUs (AMD EPYC, Intel Xeon).", "optB88-vdW single point on a slab in our DFT code, with a search for lower electronic states, 2 runs (74 to 75 atoms): 71 to 178 s each on 16 vCPUs (Intel Xeon).", "RPBE single point on a slab in our DFT code, with a search for lower electronic states, 2 runs (74 to 75 atoms): 45 to 108 s each on 16 vCPUs (Intel Xeon).", "rev-vdW-DF2 force constants of an adsorbate by finite differences in our DFT code (75 atoms): 68 s on 16 vCPUs (AMD EPYC)."]}